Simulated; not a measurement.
{"formula": "KGd2CuS4", "space_group": "Cmcm", "property": "magnetic ordering temperature, exchange couplings and magnons", "method": {"name": "r²SCAN fit to collinear orders' energies, with a classical Monte Carlo", "program": "The DFT code and UppASD 6.0.2", "known_error": "Our tests had too few crystals with such spins to give its error."}, "notes": ["The couplings are from the energies of collinear orders, with the relaxed crystal held. 17 runs were made, in cells of up to 32 atoms. The k-meshes have 12 to 24 points.", "The magnons are from linear spin-wave theory without anisotropy.", "The Curie–Weiss temperature is much rougher than an ordering temperature, and can have the wrong sign where couplings compete.", "A coupling's neighbours are the number of such pairs that an atom of its first site has, on average.", "The model lacks the coupling between spins two steps apart along a row of neighbours that repeats every 3.99 Å. Where other fits of ours had such a coupling, it made 23 of 149 otherwise stable orders unstable, so a spiral isn't ruled out for the crystal.", "With the same couplings, quantum spins S would have mean-field and Curie–Weiss temperatures (S + 1)/S times as large as these classical ones.", "The model leaves out the spins' dipolar energy, which matters where they order at a few kelvin.", "The remaining notes are on the crystal's structure and ground state.", "The gap in r²SCAN is typically 20 to 30% too narrow, by our tests.", "r²SCAN can choose the wrong magnetic order, or give one to a crystal that really has none."], "values": {"neel_temperature_K": 8.4, "mean_field_temperature_K": 13, "curie_weiss_temperature_K": -18, "model_keeps_the_order": true, "magnon_bandwidth_meV": 1.1, "fastest_magnon_speed_km_per_s": 0.53, "slowest_magnon_speed_km_per_s": 0.26, "mean_spins_with_what_they_induce_μB": {"Gd": 7.0}, "chief_couplings": [{"pair": "Gd–Gd", "distance_Å": 3.99, "neighbours": 2, "spins": "parallel", "J_meV": -0.18}, {"pair": "Gd–Gd", "distance_Å": 4.04, "neighbours": 1, "spins": "opposed", "J_meV": -0.11}, {"pair": "Gd–Gd", "distance_Å": 4.1, "neighbours": 2, "spins": "opposed", "J_meV": -1.15}, {"pair": "Gd–Gd", "distance_Å": 5.17, "neighbours": 1, "spins": "opposed", "J_meV": -0.33}, {"pair": "Gd–Gd", "distance_Å": 5.67, "neighbours": 2, "spins": "opposed", "J_meV": -0.59}, {"pair": "Gd–Gd", "distance_Å": 6.53, "neighbours": 2, "spins": "opposed", "J_meV": -0.06}, {"pair": "Gd–Gd", "distance_Å": 7.82, "neighbours": 4, "spins": "parallel", "J_meV": -0.05}]}, "structure": {"cell": {"a": 3.986, "b": 13.591, "c": 13.768}, "sites": [["K", "4c", 0, 0.1078, 0.25], ["Gd", "8f", 0, 0.3655, 0.0623], ["Cu", "4c", 0, 0.8366, 0.25], ["S", "4a", 0, 0, 0], ["S", "4c", 0, 0.4293, 0.25], ["S", "8f", 0, 0.263, 0.6127]], "relaxed_in": "r²SCAN", "starting_structure": "a calculated one from the Materials Project"}, "ground_state": {"method": "r²SCAN", "program": "dft", "energy_above_hull_meV_per_atom": 0, "magnetic_order": "antiferromagnetic"}, "notes_on_the_results": {"notes": ["They are fitted to E = −Σ J e·e over pairs of unit vectors, so a positive J favours parallel spins. There are 9 couplings, out to 7.8 Å, which take in those of longer bonds. Of the couplings, 2 are too small to tell from none, and taken as none. The fit has no separate term for one bond within that reach. The fit misses the energies by 0.01 meV per spin, where those energies span 4.0 meV per spin.", "All of one atom's couplings add up to: Gd +3.48 meV. In such a sum each counts as positive where it favours this order. In the model, parallel spins lie 4.0 meV per spin above this order, with the structure held.", "In the model this order is stable against every small turn, so no spiral, canting or other order lies lower."]}, "run_times": {"this_property": ["r²SCAN single point, 9 runs (spin-polarised): from 25 s (16 atoms, 24 k-points) to 55 s (32 atoms, 12 k-points) on 4 vCPUs (AMD EPYC), summing to 6.5 min.", "r²SCAN single point, 8 runs (32 atoms, spin-polarised): from 14 s (12 k-points) to 33 s (24 k-points) on 16 vCPUs (AMD EPYC), summing to 2.8 min.", "UppASD, classical Heisenberg Monte Carlo temperature scan with the model's ground state and spin waves (4 spins and 28 couplings per cell, supercells of some thousands of spins): 35 s on 16 vCPUs (AMD EPYC).", "Together these used 80 vCPU-minutes."]}}